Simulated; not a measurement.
{"formula": "NaLi3(NH2)4", "space_group": "I-4", "property": "effective masses", "method": {"name": "r²SCAN without spin–orbit coupling or phonons, as the bare bands' conductivity masses, averaged over each edge's carriers at 300 K", "program": "The DFT code and BoltzTraP2 26.3.1", "known_error": "We have no test on bands as narrow as its holes', whose masses depend strongly on the functional, and whose real carriers often hop as small polarons, while in our tests the electrons' masses of 12 semiconductors were 8% off HSE06's."}, "notes": ["A carrier's mass is the harmonic mean over directions.", "The distance to the next band is the least at one k-point, among the states within 0.1 eV of the edge.", "Values are capped at 50 mₑ. A heavier mass is only rough, and the interpolation's noise can make it far too light.", "Coordinates of k are in the reciprocal axes of the conventional cell.", "The remaining notes are on the crystal's structure and ground state.", "The gap in r²SCAN is typically 20 to 30% too narrow, by our tests."], "values": {"electron_mass_mₑ": 0.56, "electron_masses_by_direction_mₑ": {"in the ab plane": 0.59, "along c": 0.51}, "electron_density_of_states_mass_mₑ": 0.56, "effective_density_of_conduction_states_at_300_K_per_cm3": 1e+19, "conduction_bottom_at": "Γ", "distance_to_the_next_conduction_band_eV": 2.12, "hole_mass_mₑ": 5.3, "hole_masses_by_direction_mₑ": {"in the ab plane": 3.5, "along c": "over 50"}, "hole_density_of_states_mass_mₑ": 13, "effective_density_of_valence_states_at_300_K_per_cm3": 1.1e+21, "valence_top_at": "zone-boundary point k = (0.5, 0.5, 0)", "distance_to_the_next_valence_band_eV": 0.03}, "structure": {"cell": {"a": 4.993, "c": 11.474}, "sites": [["Na", "2a", 0, 0, 0], ["Li", "2c", 0, 0.5, 0.25], ["Li", "4e", 0, 0, 0.2386], ["N", "8g", 0.2322, 0.2584, 0.3519], ["H", "8g", 0.0771, 0.6767, 0.6383], ["H", "8g", 0.0958, 0.2566, 0.4184]], "relaxed_in": "r²SCAN", "starting_structure": "a calculated one from the Materials Project"}, "ground_state": {"method": "r²SCAN", "program": "dft", "energy_above_hull_meV_per_atom": 0, "magnetic_order": "none"}, "notes_on_the_results": {"notes": ["Holes, whose edge lies at the zone-boundary point k = (0.5, 0.5, 0): 3.55 mₑ in the ab plane and 290 along c, with a harmonic mean of 5.29. Their density-of-states mass, with all bands and valleys, is 12.8 mₑ. At the edge's own wavevector, the next band lies 0.04 eV lower. Among the states within 0.1 eV of the edge, that vertical distance falls to about 0.03 eV."]}, "run_times": {"this_property": ["r²SCAN single point with band energies (16 atoms, 75 k-points, bands at 67 k-points): 10 s on 4 vCPUs (AMD EPYC).", "r²SCAN single point with band energies, 4 runs (16 atoms, 75 k-points): from 7 s (bands at 320 k-points) to 11 s (bands at 299 k-points) on 16 vCPUs (AMD EPYC), summing to 37 s.", "BoltzTraP2, band interpolation and Boltzmann transport (16 atoms, 4 bands, 586 irreducible k-points): 7 s on 4 vCPUs (AMD EPYC).", "Together these used 11 vCPU-minutes."]}}